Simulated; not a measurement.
{"what": "the Hf 4f, Al 2p and O 1s XPS lines at a defect", "defect": "a vacancy of O", "place": "0.5 Å into the amorphous Al₂O₃ from interface 2, amorphous HfO₂ over amorphous Al₂O₃", "stack": "amorphous HfO₂ on amorphous Al₂O₃", "series": ["XPS lines: the O vacancy in a stack of amorphous HfO₂ on amorphous Al₂O₃, by its depth at interface 2, amorphous HfO₂ over amorphous Al₂O₃"], "model": "The clean cell has 250 atoms and is 11.0 × 11.0 Å in the plane. It repeats 12 Å of amorphous HfO₂ and 11 Å of amorphous Al₂O₃, with no vacuum. The periodic stack has 12 Å of amorphous HfO₂ and 11 Å of amorphous Al₂O₃, with two abrupt interfaces and no hydrogen. Both glasses were melted and quenched together, with walls to keep their cations from mixing, on the learned potential NEP89, and then annealed on the learned potential PET-MAD, while a restraint kept the layers from polarising along the normal. This one was chosen from 8 that r²SCAN relaxed, by their energies, gaps, built-in fields and odd coordinations. r²SCAN aged it by keeping whichever of 210 local disturbances lowered it, and relaxed its atoms and its period at a fixed area. It is one model of many possible local structures.", "method": "XPS binding energies by ΔSCF in VASP 6.6.1, with plane waves to 420 eV and PAW potentials, in the screened hybrid HSE06, the meta-GGA r²SCAN and the GGA PBEsol, each self-consistent. A binding energy is the total energy with one core electron taken from one atom, less the ground state's, with the atoms held. The valence electrons relax about the hole. The hole is spherical and has no spin, and the other core electrons are frozen, so there are no multiplets, spin–orbit splittings, satellites or widths. The structures were relaxed beforehand in our DFT code's HSE06. The runs have the one k-point (¼, ¼, ¼). The electron leaves the cell, and the hole's periodic images are removed by this study's own solution of Komsa and Pasquarello's model, with the layers' calculated optical permittivities. That leaves a lone hole at its nearest interface, with the thick layer on each side going on for ever, and with any layer of under 8.5 Å between them as it is. No layer has free carriers. The defect has the lowest form that a search found near its site, from starts that were built by rule or proposed by learned potentials. It's named as it was built, and its bonds show what it became. Only a few of the added and near atoms have a hole. Most near ones were picked for a bond to an added atom or for the largest change of their potential in our DFT code, so they aren't typical. Each charge has the spin that a search for lower electronic states found in our DFT code, and keeps it with the hole. Of the charges that stayed at the defect, those given are up to three that HSE06 has lowest as the Fermi level crosses the gap of amorphous HfO₂, with the one at its top, and the neutral one of a bare O vacancy. None under −4 was tried, and those over +4 only for some impurities and added protons. The defect's own images are removed by that model too, with static permittivities, and its cell is lined up with the clean stack at the far atoms. The PAW files are Al_GW, Hf_sv_GW and O. VASP's warning from BRMIX comes once, as a charged cell's run starts from neutral atoms' densities, and is harmless there. Where mixing didn't settle, a run went on by direct minimisation, and any error from FEXCP is that first try's.", "known_errors": "Against measurements, this study's HSE06 values (r²SCAN's at metals) were off on average by 0.32 eV (28.4%) in 55 shifts of atoms at interfaces or defects (with the right sign in 50 of the 51 of 0.3 eV or more), 0.33 eV (12.1%) in 16 shifts between layers (with the right sign in 16 of the 16 of 0.3 eV or more) and 0.42 eV (42% of a typical shift of 1 eV) in 38 lines counted from another element's or from a metal's Fermi level. Our marks are 25% with nine right signs in ten for each of the first two groups, and 0.5 eV for the third. By those, the first misses. Without GeO₂'s values, whose miss led us to change Ge's PAW file, the first group was 0.29 eV (26.6%) off, and the first misses. 49 more measured values have no calculated one. A measured peak's assignment to a bonding is itself often inferred, and some were measured on another shell, as Ga's and Ge's 3d. Of the shifts in the first two groups, O's 12 were 0.50 eV (32.1%) off. As a test of the frozen core, HSE06's shifts between gas molecules were set against all-electron ΔSCF in PySCF: Hf 4f was, on average over 3 shifts, 0.29 eV (21%) too large; Al 2p was, on average over 2 shifts, 0.15 eV (12%) off; O 1s was, on average over 15 shifts, 0.02 eV (1%) off. In r²SCAN, a cell of twice the area moved six shifts in three clean stacks by up to 0.04 eV (4% of a shift of 1 eV), and a 4 × 4 mesh of k-points by up to 0.01. A shift between two layers includes this model's interface dipole. Its error can only be judged from the band offsets, which have the functional's own error too. In our DFT code's HSE06 its barrier for electrons from amorphous HfO₂ into amorphous Al₂O₃, as a mean over its interfaces, is 0.35 eV (126%) under the difference of their measured barriers on Si, and has the opposite sign, so which side's band edge is the higher is probably wrong here. Over this study's defects the size checks average 0.02, 0.03 and 0.07 eV at charges 0, ±1 and ±2 (about 9, 3 and 6% of the initial-state changes), though far-reaching forms have none. At ±3 and ±4, where few have one, the correction for the defect's images averages 0.4 eV (25%). No higher charge has one, so those are the least sure. ", "notes": ["With the defect in charge +2, 5 bonds beyond the defect's own atoms have formed or broken, so the changes include a rearrangement of the stack.", "The Fermi levels given are this cell's. With the changes of HSE06's energies in a cell of twice the area, another charge is the lowest over 10% of the gap. In that cell charge +2 relaxed to other bonds, which is part of the change."], "conventions": "A shift is positive where the binding energy is higher, and counts from a layer's mean line in the clean stack: Hf 4f and O 1s from that of the amorphous HfO₂ and Al 2p and O 1s from that of the amorphous Al₂O₃. A mean line is that of the layer's regular inner atoms, with their mean initial state and the mean screening of up to three of them. A shift's initial-state part is that of the core's Kohn–Sham level in the ground state, and its final-state part is the rest, which comes from how the hole is screened. Where both layers have an element, each atom's shift counts from the layer in which it lies. No shift between the two layers is given, since this model's interface dipole is probably far from a real stack's. Each binding energy is calculated as a difference from the same line in a gas, and put on an absolute scale by the measured Al 2p at 79.33 eV in Al(C₅H₇O₂)₃ (as given in Schaaf, Lawrence Berkeley Laboratory preprint LBL-4176, 1975, on an old scale that is probably about 0.2 eV low) and O 1s at 539.9 eV in H₂O (as given in Huang, J. Chem. Theory Comput., 20, 7990, 2024). A shift uses no measured value. The valence edge of amorphous HfO₂ is its bulk's, at the layer's middle in the clean stack, in each functional's own bands, and a crystal's includes spin–orbit coupling. Its distance from this cell's last filled level is our DFT code's, with r²SCAN's for PBEsol. A measurement from the Fermi level is higher by that level's height over the edge. An IAO charge is an atom's charge in our DFT code's intrinsic atomic orbitals, in HSE06, without the hole. Atoms keep their numbers in the clean stack. A depth counts from the plane that divides two layers, which an interface's own atoms can lie on either side of. Interface 1 is amorphous HfO₂ under amorphous Al₂O₃. Interface 2 is amorphous HfO₂ over amorphous Al₂O₃. Added atoms follow the last. A change is an atom's binding energy with the defect, less its own in the clean stack. Places in Å count from the defect's centre, with z across the layers. A size check is what a cell of twice the area, relaxed again, would add to a line's initial-state part, going by the potential at that atom in our DFT code's HSE06. The values don't include it.", "mean_lines_of_the_clean_stack": [{"line": "Hf 4f", "layer": "amorphous HfO₂", "inner_atoms": 21, "of_which_a_hole_counts_in_the_mean": 3, "shift_eV": "the zero", "Hf 4f binding energy from the valence edge of amorphous HfO₂, less that of gaseous HfF₄ from the vacuum, eV": {"HSE06": -11.55, "r²SCAN": -10.76, "PBEsol": -10.48}, "standard_deviation_of_their_initial_state_shifts_in_PBEsol_eV": 0.24, "slope_of_the_layer's_initial_state_shifts_along_z_in_PBEsol_eV_per_nm": 0.04, "part of the line that is screening by the other layers, in the continuum model, eV": 0.04}, {"line": "O 1s", "layer": "amorphous HfO₂", "inner_atoms": 39, "of_which_a_hole_counts_in_the_mean": 3, "shift_eV": "the zero", "O 1s binding energy from the valence edge of amorphous HfO₂, eV": {"HSE06": 527.45, "r²SCAN": 528.19, "PBEsol": 528.61}, "standard_deviation_of_their_initial_state_shifts_in_PBEsol_eV": 0.29, "slope_of_the_layer's_initial_state_shifts_along_z_in_PBEsol_eV_per_nm": 0.04, "part of the line that is screening by the other layers, in the continuum model, eV": 0.04}, {"line": "Al 2p", "layer": "amorphous Al₂O₃", "inner_atoms": 23, "of_which_a_hole_counts_in_the_mean": 3, "shift_eV": "the zero", "Al 2p binding energy on a scale that puts the mean O 1s line of the amorphous Al₂O₃ at 531 eV, eV": {"HSE06": 74.7, "r²SCAN": 74.63, "PBEsol": 74.56}, "standard_deviation_of_their_initial_state_shifts_in_PBEsol_eV": 0.25, "slope_of_the_layer's_initial_state_shifts_along_z_in_PBEsol_eV_per_nm": -0.36, "part of the line that is screening by the other layers, in the continuum model, eV": -0.05}, {"line": "O 1s", "layer": "amorphous Al₂O₃", "inner_atoms": 39, "of_which_a_hole_counts_in_the_mean": 3, "shift_eV": "the zero", "standard_deviation_of_their_initial_state_shifts_in_PBEsol_eV": 0.45, "slope_of_the_layer's_initial_state_shifts_along_z_in_PBEsol_eV_per_nm": -0.36, "part of the line that is screening by the other layers, in the continuum model, eV": -0.07}], "the_same_atoms_in_the_clean_stack": [{"atom": "Hf38", "place": "0.3 Å into the amorphous HfO₂ from interface 2", "bonds_angstrom": {"O202": 1.994, "O219": 2.06, "O214": 2.072, "O86": 2.137, "O189": 2.202, "O120": 2.379, "O46": 2.624}, "iao_charge": 1.6, "Hf 4f shift, eV": {"HSE06": 0.63, "r²SCAN": 0.61, "PBEsol": 0.56}, "parts_of_PBEsol's_shift_eV": {"initial_state": 0.46, "final_state": 0.1}}, {"atom": "Al170", "place": "1.2 Å into the amorphous Al₂O₃ from interface 2", "bonds_angstrom": {"O202": 1.736, "O233": 1.753, "O177": 1.753, "O204": 1.776}, "iao_charge": 1.3, "Al 2p shift, eV": {"HSE06": -0.15, "r²SCAN": -0.19, "PBEsol": -0.17}, "parts_of_PBEsol's_shift_eV": {"initial_state": -0.01, "final_state": -0.16}}, {"atom": "O120", "place": "1.2 Å into the amorphous Al₂O₃ from interface 2", "bonds_angstrom": {"Al136": 1.789, "Hf25": 2.089, "Hf38": 2.379}, "bond_angles_degrees": [90, 116, 144], "iao_charge": -0.83, "O 1s shift, eV": {"HSE06": -0.45, "r²SCAN": -0.5, "PBEsol": -0.47}, "parts_of_PBEsol's_shift_eV": {"initial_state": 0.15, "final_state": -0.62}}, {"atom": "O214", "place": "0.5 Å into the amorphous HfO₂ from interface 2", "bonds_angstrom": {"Al144": 1.842, "Hf38": 2.072, "Hf10": 2.295, "Hf34": 2.463}, "iao_charge": -0.82, "O 1s shift, eV": {"HSE06": 0.61, "r²SCAN": 0.58, "PBEsol": 0.56}, "parts_of_PBEsol's_shift_eV": {"initial_state": 0.23, "final_state": 0.33}}], "with_the_defect": [{"charge": "+2", "net_spin_moment_mu_B": 0, "Fermi levels at which our DFT code's HSE06 has it lowest of the charges that stayed at the defect, in eV over the valence edge of amorphous HfO₂ where that layer comes nearest, in a gap of 5.55 eV": [0.0, 2.92], "place": "0.5 Å into the amorphous Al₂O₃ from interface 2", "new_bonds_angstrom": {"Hf34–O68": 2.66, "Hf38–O87": 2.28, "O120–Al170": 1.85}, "broken_bonds_angstrom": {"Hf1–O42": 2.99, "Hf10–O214": 3.35, "Hf25–O120": 2.89, "Hf34–O214": 3.52, "Hf38–O46": 3.02}, "atoms_with_a_hole": [{"atom": "Hf38", "which": "2.0 Å from the defect's centre", "place": "0.4 Å into the amorphous HfO₂ from interface 2", "bonds_angstrom": {"O214": 1.9, "O219": 2.021, "O86": 2.128, "O189": 2.165, "O120": 2.187, "O87": 2.278}, "iao_charge": 1.54, "Hf 4f shift, eV": {"HSE06": 0.64, "r²SCAN": 0.62, "PBEsol": 0.55}, "parts_of_PBEsol's_shift_eV": {"initial_state": 0.4, "final_state": 0.15}, "change_eV": {"HSE06": 0.01, "r²SCAN": 0.01, "PBEsol": -0.01}, "parts_of_PBEsol's_change_eV": {"initial_state": -0.06, "final_state": 0.05}}, {"atom": "Al170", "which": "2.0 Å from the defect's centre", "place": "1.4 Å into the amorphous Al₂O₃ from interface 2", "bonds_angstrom": {"O233": 1.732, "O204": 1.74, "O177": 1.818, "O120": 1.854}, "iao_charge": 1.32, "Al 2p shift, eV": {"HSE06": 0.89, "r²SCAN": 0.81, "PBEsol": 0.77}, "parts_of_PBEsol's_shift_eV": {"initial_state": 0.96, "final_state": -0.19}, "change_eV": {"HSE06": 1.04, "r²SCAN": 1.0, "PBEsol": 0.94}, "parts_of_PBEsol's_change_eV": {"initial_state": 0.97, "final_state": -0.03}}, {"atom": "O120", "which": "2.3 Å from the defect's centre", "place": "1.2 Å into the amorphous Al₂O₃ from interface 2", "bonds_angstrom": {"Al170": 1.854, "Al136": 2.037, "Hf38": 2.187}, "bond_angles_degrees": [107, 108, 138], "iao_charge": -0.84, "O 1s shift, eV": {"HSE06": 1.07, "r²SCAN": 0.99, "PBEsol": 0.9}, "parts_of_PBEsol's_shift_eV": {"initial_state": 1.54, "final_state": -0.64}, "change_eV": {"HSE06": 1.51, "r²SCAN": 1.49, "PBEsol": 1.37}, "parts_of_PBEsol's_change_eV": {"initial_state": 1.38, "final_state": -0.01}}, {"atom": "O214", "which": "1.5 Å from the defect's centre", "place": "0.4 Å into the amorphous Al₂O₃ from interface 2", "bonds_angstrom": {"Al144": 1.701, "Hf38": 1.9}, "bond_angles_degrees": [147], "iao_charge": -0.79, "O 1s shift, eV": {"HSE06": -0.28, "r²SCAN": -0.32, "PBEsol": -0.33}, "parts_of_PBEsol's_shift_eV": {"initial_state": 0.18, "final_state": -0.51}, "change_eV": {"HSE06": -0.11, "r²SCAN": -0.06, "PBEsol": -0.13}, "parts_of_PBEsol's_change_eV": {"initial_state": -0.2, "final_state": 0.07}}], "near_atoms_angstrom": {"O214": [1.47, 0.32, 0.07], "Hf38": [1.15, -1.4, 0.82], "Al170": [-1.53, -0.85, -0.97], "O120": [-0.2, -2.12, -0.74], "O177": [-2.16, 0.81, -0.57], "Al144": [1.42, 2.01, 0.31], "O219": [0.34, -0.93, 2.61], "O225": [0.4, 2.58, -1.03], "O233": [-1.63, -0.38, -2.63], "O198": [1.17, 2.04, 2.12], "O109": [-2.56, -0.08, 1.96], "O204": [-2.89, -1.76, -0.39], "O62": [-1.32, 3.05, 0.99], "Hf30": [-2.8, 1.74, 1.17], "O112": [0.79, 0.68, -3.35], "O189": [3.01, -1.94, -0.15], "O46": [-1.28, -2.98, 1.68]}, "PBEsol's initial-state changes of the near atoms' lines, with no hole, eV": {"O214 1s": -0.2, "Hf38 4f": -0.06, "Al170 2p": 0.97, "O120 1s": 1.38, "O177 1s": 0.66, "Al144 2p": -0.34, "O219 1s": 0.06, "O225 1s": 0.31, "O233 1s": 0.44, "O198 1s": 0.77, "O109 1s": 0.27, "O204 1s": 0.28, "O62 1s": 0.34, "Hf30 4f": 0.4, "O112 1s": 0.34, "O189 1s": 0.23, "O46 1s": 0.26}}, {"charge": "0", "net_spin_moment_mu_B": 0, "Fermi levels at which our DFT code's HSE06 has it lowest of the charges that stayed at the defect, in eV over the valence edge of amorphous HfO₂ where that layer comes nearest, in a gap of 5.55 eV": [2.94, 4.96], "place": "0.5 Å into the amorphous Al₂O₃ from interface 2", "atoms_with_a_hole": [{"atom": "Hf38", "which": "1.8 Å from the defect's centre", "place": "0.3 Å into the amorphous HfO₂ from interface 2", "bonds_angstrom": {"O214": 1.981, "O219": 2.02, "O86": 2.15, "O189": 2.362, "O120": 2.565, "O46": 2.647, "Al170": 2.902}, "iao_charge": 1.41, "Hf 4f shift, eV": {"HSE06": 0.0, "r²SCAN": 0.0, "PBEsol": 0.1}, "parts_of_PBEsol's_shift_eV": {"initial_state": 0.29, "final_state": -0.19}, "change_eV": {"HSE06": -0.63, "r²SCAN": -0.61, "PBEsol": -0.46}, "parts_of_PBEsol's_change_eV": {"initial_state": -0.17, "final_state": -0.29}, "size_check_eV": 0.02}, {"atom": "Al170", "which": "1.6 Å from the defect's centre", "place": "1.2 Å into the amorphous Al₂O₃ from interface 2", "bonds_angstrom": {"O233": 1.81, "O177": 1.825, "O204": 1.838, "Hf38": 2.902}, "iao_charge": 0.7, "Al 2p shift, eV": {"HSE06": -1.4, "r²SCAN": -1.47, "PBEsol": -1.29}, "parts_of_PBEsol's_shift_eV": {"initial_state": -0.59, "final_state": -0.7}, "change_eV": {"HSE06": -1.24, "r²SCAN": -1.28, "PBEsol": -1.12}, "parts_of_PBEsol's_change_eV": {"initial_state": -0.58, "final_state": -0.54}, "size_check_eV": -0.02}, {"atom": "O120", "which": "3.1 Å from the defect's centre", "place": "1.3 Å into the amorphous Al₂O₃ from interface 2", "bonds_angstrom": {"Al136": 1.755, "Hf25": 2.009, "Hf38": 2.565}, "bond_angles_degrees": [88, 123, 138], "iao_charge": -0.81, "O 1s shift, eV": {"HSE06": -0.71, "r²SCAN": -0.75, "PBEsol": -0.68}, "parts_of_PBEsol's_shift_eV": {"initial_state": -0.01, "final_state": -0.67}, "change_eV": {"HSE06": -0.26, "r²SCAN": -0.25, "PBEsol": -0.22}, "parts_of_PBEsol's_change_eV": {"initial_state": -0.16, "final_state": -0.06}, "size_check_eV": -0.03}, {"atom": "O214", "which": "2.2 Å from the defect's centre", "place": "0.3 Å into the amorphous HfO₂ from interface 2", "bonds_angstrom": {"Al144": 1.757, "Hf38": 1.981, "Hf10": 2.512, "Hf34": 2.773}, "iao_charge": -0.81, "O 1s shift, eV": {"HSE06": 0.57, "r²SCAN": 0.57, "PBEsol": 0.54}, "parts_of_PBEsol's_shift_eV": {"initial_state": 0.24, "final_state": 0.3}, "change_eV": {"HSE06": -0.03, "r²SCAN": -0.01, "PBEsol": -0.02}, "parts_of_PBEsol's_change_eV": {"initial_state": 0.01, "final_state": -0.03}, "size_check_eV": -0.01}], "near_atoms_angstrom": {"Al170": [-1.38, -0.48, -0.69], "Hf38": [0.96, -1.35, 0.78], "O214": [2.04, 0.31, 0.74], "Al144": [1.43, 1.93, 0.42], "O225": [0.41, 2.44, -0.95], "O177": [-2.44, 1.0, -0.55], "O219": [0.56, -0.92, 2.71], "O233": [-1.6, -0.26, -2.47], "O120": [-0.17, -3.02, -0.8], "O198": [1.03, 2.14, 2.16], "O109": [-2.52, 0.0, 1.99], "O204": [-2.78, -1.65, -0.44], "O46": [-1.11, -2.78, 1.61], "O112": [0.79, 0.65, -3.31], "O62": [-1.36, 3.09, 1.02], "Hf30": [-2.86, 1.83, 1.24], "O189": [3.06, -1.93, -0.13]}, "PBEsol's initial-state changes of the near atoms' lines, with no hole, eV": {"Al170 2p": -0.58, "Hf38 4f": -0.17, "O214 1s": 0.01, "Al144 2p": -0.42, "O225 1s": 0.18, "O177 1s": -0.11, "O219 1s": -0.03, "O233 1s": -0.24, "O120 1s": -0.16, "O198 1s": 0.11, "O109 1s": -0.06, "O204 1s": -0.33, "O46 1s": -0.07, "O112 1s": -0.02, "O62 1s": -0.05, "Hf30 4f": -0.08, "O189 1s": -0.25}}, {"charge": "−2", "net_spin_moment_mu_B": 0, "Fermi levels at which our DFT code's HSE06 has it lowest of the charges that stayed at the defect, in eV over the valence edge of amorphous HfO₂ where that layer comes nearest, in a gap of 5.55 eV": [4.97, 5.55], "place": "0.5 Å into the amorphous Al₂O₃ from interface 2", "new_bonds_angstrom": {"Hf8–O90": 2.37, "Hf37–O219": 2.38}, "atoms_with_a_hole": [{"atom": "Hf38", "which": "2.1 Å from the defect's centre", "place": "0.4 Å into the amorphous HfO₂ from interface 2", "bonds_angstrom": {"O219": 2.085, "O86": 2.122, "O214": 2.123, "O189": 2.185, "O46": 2.694, "O120": 2.758, "Al170": 3.086}, "iao_charge": 1.16, "Hf 4f shift, eV": {"HSE06": -1.48, "r²SCAN": -1.34, "PBEsol": -1.08}, "parts_of_PBEsol's_shift_eV": {"initial_state": -0.5, "final_state": -0.58}, "change_eV": {"HSE06": -2.11, "r²SCAN": -1.95, "PBEsol": -1.64}, "parts_of_PBEsol's_change_eV": {"initial_state": -0.96, "final_state": -0.68}}, {"atom": "Al170", "which": "1.5 Å from the defect's centre", "place": "1.1 Å into the amorphous Al₂O₃ from interface 2", "bonds_angstrom": {"O233": 1.835, "O177": 1.836, "O204": 1.871, "Hf38": 3.086}, "iao_charge": 0.65, "Al 2p shift, eV": {"HSE06": -1.59, "r²SCAN": -1.64, "PBEsol": -1.42}, "parts_of_PBEsol's_shift_eV": {"initial_state": -0.54, "final_state": -0.88}, "change_eV": {"HSE06": -1.43, "r²SCAN": -1.45, "PBEsol": -1.25}, "parts_of_PBEsol's_change_eV": {"initial_state": -0.53, "final_state": -0.72}}, {"atom": "O120", "which": "3.2 Å from the defect's centre", "place": "1.3 Å into the amorphous Al₂O₃ from interface 2", "bonds_angstrom": {"Al136": 1.737, "Hf25": 1.991, "Hf38": 2.758}, "bond_angles_degrees": [83, 124, 134], "iao_charge": -0.81, "O 1s shift, eV": {"HSE06": -1.13, "r²SCAN": -1.14, "PBEsol": -1.06}, "parts_of_PBEsol's_shift_eV": {"initial_state": -0.38, "final_state": -0.68}, "change_eV": {"HSE06": -0.69, "r²SCAN": -0.65, "PBEsol": -0.59}, "parts_of_PBEsol's_change_eV": {"initial_state": -0.53, "final_state": -0.06}}, {"atom": "O214", "which": "2.6 Å from the defect's centre", "place": "0.6 Å into the amorphous HfO₂ from interface 2", "bonds_angstrom": {"Al144": 1.83, "Hf38": 2.123, "Hf34": 2.274, "Hf10": 2.3}, "iao_charge": -0.79, "O 1s shift, eV": {"HSE06": 0.39, "r²SCAN": 0.38, "PBEsol": 0.44}, "parts_of_PBEsol's_shift_eV": {"initial_state": 0.33, "final_state": 0.11}, "change_eV": {"HSE06": -0.21, "r²SCAN": -0.2, "PBEsol": -0.12}, "parts_of_PBEsol's_change_eV": {"initial_state": 0.1, "final_state": -0.22}}], "near_atoms_angstrom": {"Al170": [-1.26, -0.44, -0.62], "Hf38": [1.22, -1.5, 0.89], "Al144": [1.43, 1.73, 0.48], "O214": [2.37, 0.27, 1.06], "O225": [0.46, 2.39, -0.94], "O177": [-2.39, 1.0, -0.51], "O233": [-1.53, -0.25, -2.43], "O198": [0.97, 2.04, 2.18], "O204": [-2.69, -1.62, -0.43], "O109": [-2.47, 0.0, 2.01], "O120": [-0.21, -3.1, -0.85], "O219": [0.9, -1.24, 2.93], "O46": [-1.04, -2.77, 1.62], "O112": [0.84, 0.62, -3.32], "O62": [-1.35, 3.07, 1.02], "Hf30": [-2.84, 1.82, 1.29], "O189": [3.02, -2.02, -0.24]}, "PBEsol's initial-state changes of the near atoms' lines, with no hole, eV": {"Al170 2p": -0.53, "Hf38 4f": -0.96, "Al144 2p": -0.35, "O214 1s": 0.1, "O225 1s": -0.09, "O177 1s": -0.42, "O233 1s": -0.5, "O198 1s": -0.34, "O204 1s": -0.67, "O109 1s": -0.31, "O120 1s": -0.53, "O219 1s": -0.08, "O46 1s": -0.39, "O112 1s": -0.26, "O62 1s": -0.2, "Hf30 4f": -0.27, "O189 1s": -0.43}}], "agreement_of_the_functionals_on_the_changes": {"margin": 0.1, "all methods": {"on_each_atom's_sign": {"agree": 9, "disagree": 0, "too_close_to_tell": 3}, "on_each_pair's_order": {"agree": 58, "disagree": 0, "too_close_to_tell": 8}}, "r²SCAN against HSE06": {"on_each_atom's_sign": {"agree": 9, "disagree": 0, "too_close_to_tell": 3}, "on_each_pair's_order": {"agree": 60, "disagree": 0, "too_close_to_tell": 6}, "mean_difference": 0.0158, "mean_absolute_difference_as_percent_of_the_mean_size": 4.6, "mean_absolute_difference_in_changes_between_atoms_as_percent_of_their_mean_size": 4.9}, "PBEsol against HSE06": {"on_each_atom's_sign": {"agree": 10, "disagree": 0, "too_close_to_tell": 2}, "on_each_pair's_order": {"agree": 59, "disagree": 0, "too_close_to_tell": 7}, "mean_difference": 0.075, "mean_absolute_difference_as_percent_of_the_mean_size": 15.7, "mean_absolute_difference_in_changes_between_atoms_as_percent_of_their_mean_size": 15.3}}, "median minutes for one hole on 32 CPUs, with each functional starting from the last one's orbitals": {"PBEsol": 5.0, "r²SCAN": 4.5, "HSE06": 31.6}, "run_times": ["single points of the ground state in VASP, in PBEsol, then r²SCAN, then HSE06, 4 runs (249 to 250 atoms): 1,664 to 2,884 s each on 32 vCPUs (AMD EPYC, Intel Xeon).", "single points with a core hole in VASP, in PBEsol, then r²SCAN, then HSE06, 28 runs (249 to 250 atoms): 1,485 to 4,275 s each on 32 vCPUs (AMD EPYC, Intel Xeon)."]}